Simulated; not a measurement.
{"formula": "Sr8AuAs5", "space_group": "I-4", "property": "Bader charges", "method": {"name": "r²SCAN+rVV10, with Bader's analysis of the density", "program": "our DFT code", "known_error": "In our tests on over 100 crystals, our DFT code's and VASP's mean charges of an element differed by 0.01 e in the median, and by about 0.3 e at most, in perchlorates, where our DFT code's match a calculation with all the electrons."}, "notes": ["A Bader charge is not an oxidation state: in a salt it's usually smaller, and in an alloy it also counts how the atoms share the space.", "Our own script averages the atoms' charges, and gives any maximum of the density on a bond between two like atoms of a non-metal or metalloid to those atoms.", "The values leave out spin–orbit coupling.", "The remaining notes are on the crystal's structure and ground state.", "The gap in r²SCAN+rVV10 is typically 20 to 30% too narrow, by our tests.", "With spin–orbit coupling a gap in r²SCAN+rVV10 is usually too narrow, so it needn't be nearer the real one than the gap without."], "structure": {"cell": {"a": 9.461, "c": 9.386}, "sites": [["Sr", "8g", 0.0706, 0.1878, 0.3157], ["Sr", "8g", 0.0733, 0.3311, 0.9449], ["Au", "2a", 0, 0, 0], ["As", "2c", 0, 0.5, 0.25], ["As", "8g", 0.133, 0.2518, 0.6302]], "relaxed_in": "r²SCAN+rVV10", "starting_structure": "a calculated one from the Alexandria database"}, "values": {"mean_charges_e": {"Sr": 1.38, "Au": -1.09, "As": -1.99}, "mean_basin_volumes_Å3": {"Sr": 20.5, "Au": 40.9, "As": 43.0}}, "ground_state": {"method": "r²SCAN+rVV10", "program": "our DFT code", "energy_above_hull_meV_per_atom": 0, "magnetic_order": "none"}, "run_times": {"this_property": ["Our DFT code, r²SCAN+rVV10 single point with Bader charges (14 atoms, 96 k-points): 26 s on 4 vCPUs (AMD EPYC)."]}}